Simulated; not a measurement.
{"formula": "CaY", "space_group": "R-3m", "property": "orbital make-up of the electronic states", "method": {"name": "r²SCAN, with Löwdin's projections of the states", "program": "our DFT code", "known_error": "In our tests on 61 crystals, our DFT code and VASP agreed within 0.05 eV on a centre and 1 point on a share nine times in ten, but another choice of orbitals often changes a share by 10 to 60% of itself, and typically moves a centre by 0.1 eV, or by 0.3 for an early metal's d and 0.7 for a metal's p."}, "notes": ["Our DFT code projects the states on free atoms' orbitals, made orthogonal by Löwdin's method, and our own script averages over energy, so counts and shares are approximate.", "A shell's centre is the mean energy of the middle 80% of its filled states, over all its element's atoms, and its marks are the means around their 10% and 90% points. Its count includes its share of the bonds, so a formally empty shell has one too.", "Energies are from the Fermi level, and states are counted down to −17 eV. A shell may have gaps between its marks, so its centre is a mean and needn't be a level. Weight in a distant band can pull a mark far out, and the centre too.", "Densities of states are of both spins, and are converged to about 5%, except beside narrow peaks and in dips. Those at the Fermi level are averaged over about 0.1 eV, so beside a steep edge they take in its tail.", "The rest of the states lies in shells that aren't named, such as most elements' outer s, or in no orbital, as between the atoms. Most metals' empty p shells aren't projected on, so their neighbours' counts and shares take in part of that weight.", "The empty d shell of Ca is projected on for the shares, and not for the counts.", "The d shells of Ca and Y are wide enough to take in part of the neighbours' states, so their weight in the filled states and at the Fermi level can be too high.", "The remaining notes are on the crystal's structure and ground state.", "r²SCAN can give a metal moments that are too large, or that the real one lacks, and can choose the wrong order."], "caution": "The crystal's structure or ground state is in some doubt; see the notes after the results.", "structure": {"cell": {"a": 3.743, "c": 37.012}, "sites": [["Ca", "6c", 0, 0, 0.2116], ["Y", "6c", 0, 0, 0.3713]], "relaxed_in": "r²SCAN", "starting_structure": "a calculated one from the Alexandria database"}, "values": {"filled_shells": {"Y 4d": {"electrons_per_atom": 2.1, "centre_eV": -0.89, "lower_mark_eV": -1.9, "upper_mark_eV": -0.2}}, "states_at_the_fermi_level_per_eV_per_atom": 0.85, "mean_states_per_eV_per_atom_in_ranges_from_the_fermi_level": {"−1.5 to 0 eV": 1.02, "−0.3 to 0 eV": 1.13, "0 to 0.3 eV": 0.77, "0 to 1.5 eV": 1.52}, "shares_at_the_fermi_level_percent": {"Y 4d": 50, "Ca 3d": 32, "the rest": 18}, "states_at_the_fermi_level_per_eV_per_atom_of_its_element": {"Ca 3d": 0.54, "Y 4d": 0.85}}, "ground_state": {"method": "r²SCAN", "program": "our DFT code", "energy_above_hull_meV_per_atom": 45, "magnetic_order": "ferromagnetic", "kind_of_order_is_decided_in_this_method": false}, "notes_on_the_results": {"notes": ["Within 1.5 eV of the Fermi level the density of states, per eV and atom and averaged over about 0.1 eV, is highest (2.29) at +0.75 eV. Within 1.5 eV of the Fermi level it is lowest (0.76) at the lower end of that range.", "The remaining notes are on the crystal's structure and ground state.", "The magnetic order is undecided, since the lowest states are too close to rank with confidence."]}, "run_times": {"this_property": ["Our DFT code, r²SCAN single point with density of states, 4 runs (4 atoms, 11×11×11 k-mesh, 20×20×20 k-mesh for the density of states, spin-polarised): 46 to 97 s each on 16 vCPUs (AMD EPYC), summing to 4.6 min.", "Of these, the runs added for the analysis of the shells (methods run: r²SCAN) used 34 vCPU-minutes.", "Of these, the runs added for the analysis of the Fermi level (methods run: r²SCAN) used 39 vCPU-minutes.", "A calculation may also rest on runs that weren't added for it."]}}